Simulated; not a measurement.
{"formula": "TeO2", "space_group": "Pbca", "property": "Seebeck coefficient against doping and temperature", "of": {"carriers": "holes"}, "method": {"name": "Boltzmann equation at a constant relaxation time, on r²SCAN's bands with spin–orbit coupling and without rVV10", "program": "The DFT code and BoltzTraP2 26.3.1", "known_error": "In our only tests with gaps over 1 eV in r²SCAN, on three oxides and TiCoSb, whose gaps reach 2.2 eV, it fell short of all 14 measured coefficients, typically by a third. Our checks add no k-points between the lines that a note describes, so a value can occasionally be off by several times what they show, above all where many bands cross near an edge, as in a supercell."}, "notes": ["Each mass is that of one parabolic band with as many holes and the same conductivity or Seebeck coefficient.", "The values without an axis are for grains of all orientations side by side.", "While one sign of carrier conducts, the coefficient depends on how the relaxation time changes with energy, and not on its length. The second set of values has scattering in proportion to the density of states, which in doped crystals missed measurements by more, nearly always falling short, and sometimes had the wrong sign.", "Doping only moves the Fermi level in the static crystal's bands, which is crude at 10²¹ per cm³. Phonon drag and polarons are left out, and whether the crystal can be so doped or so heated isn't calculated.", "The remaining notes are on the crystal's structure and ground state.", "A real form can lie above another if it is made at high pressure or temperature. DFT can also misrank two forms, as r²SCAN puts rutile above anatase, and hcp Co above bcc.", "The gap in r²SCAN+rVV10 is typically 20 to 30% too narrow, by our tests."], "structure": {"cell": {"a": 5.359, "b": 5.61, "c": 12.159}, "sites": [["Te", "8c", 0.0205, 0.123, 0.1177], ["O", "8c", 0.139, 0.1697, 0.9715], ["O", "8c", 0.2137, 0.0808, 0.6666]], "relaxed_in": "r²SCAN+rVV10", "starting_structure": "a measured one from the Crystallography Open Database"}, "values": {"net_doping_per_cm3": [1e+18, 1e+19, 1e+20, 1e+21], "seebeck_coefficient_microvolt_per_K": {"300 K": [527, 333, 167, 79], "600 K": [674, 476, 289, 142], "900 K": [752, 554, 359, 184]}, "seebeck_coefficient_with_scattering_by_density_of_states_microvolt_per_K": {"300 K": [452, 256, 78, 10], "600 K": [561, 363, 174, 57], "900 K": [641, 444, 251, 104]}, "seebeck_coefficient_by_axis_microvolt_per_K": {"a": {"300 K": [502, 307, 131, 25], "600 K": [610, 413, 223, 78], "900 K": [681, 483, 289, 123]}, "b": {"300 K": [541, 347, 184, 93], "600 K": [702, 504, 316, 163], "900 K": [778, 579, 384, 203]}, "c": {"300 K": [552, 357, 192, 83], "600 K": [687, 490, 298, 127], "900 K": [741, 543, 346, 158]}}, "conductivity_over_relaxation_time_1e18_per_ohm_m_s": {"300 K": [0.025, 0.25, 2.3, 15], "600 K": [0.019, 0.19, 1.8, 14], "900 K": [0.015, 0.15, 1.5, 13]}, "conductivity_over_relaxation_time_by_axis_1e18_per_ohm_m_s": {"a": {"300 K": [0.03, 0.3, 2.5, 7.6], "600 K": [0.016, 0.15, 1.4, 6.6], "900 K": [0.0092, 0.091, 0.86, 5.5]}, "b": {"300 K": [0.035, 0.35, 3.4, 28], "600 K": [0.031, 0.31, 3.0, 28], "900 K": [0.028, 0.28, 2.8, 27]}, "c": {"300 K": [0.011, 0.11, 1.1, 9.9], "600 K": [0.0098, 0.098, 0.96, 8.2], "900 K": [0.008, 0.08, 0.79, 6.8]}}, "fermi_level_below_the_valence_band_top_eV": {"300 K": [-0.09, -0.03, 0.05, 0.17], "600 K": [-0.26, -0.14, -0.01, 0.14], "900 K": [-0.46, -0.28, -0.1, 0.11]}, "conductivity_mass_in_electron_masses": {"300 K": [1.1, 1.1, 1.2, 1.9], "600 K": [1.5, 1.5, 1.6, 2.0], "900 K": [1.9, 1.9, 1.9, 2.1]}, "seebeck_mass_in_electron_masses": {"300 K": [1.3, 1.3, 1.5, 2.7], "600 K": [2.0, 2.0, 2.2, 2.8], "900 K": [2.5, 2.5, 2.5, 2.8]}, "highest_power_factor_over_relaxation_time_1e10_W_per_m_K2_s": {"300 K": 9.4, "600 K": 29, "900 K": 45}, "doping_at_that_power_factor_per_cm3": {"300 K": 1e+21, "600 K": 1e+21, "900 K": 1e+21}, "seebeck_coefficient_at_that_power_factor_microvolt_per_K": {"300 K": 79, "600 K": 142, "900 K": 184}, "with_a_coefficient_of_at_least_100_microvolt_per_K": {"highest_power_factor_over_relaxation_time_1e10_W_per_m_K2_s": {"300 K": 8.8}, "doping_at_that_power_factor_per_cm3": {"300 K": 5e+20}, "seebeck_coefficient_at_that_power_factor_microvolt_per_K": {"300 K": 100}}, "gap_of_these_bands_eV": 2.51}, "ground_state": {"method": "r²SCAN+rVV10", "program": "dft", "energy_above_hull_meV_per_atom": 7, "magnetic_order": "none"}, "notes_on_the_results": {"notes": ["The bands have a gap of 2.51 eV, against a gap of 2.59 eV without spin–orbit coupling.", "The sums count the calculated bands' states within 1.2 eV of the band edges, with BoltzTraP2's limit on the Fermi function's argument (fd._FD_XMAX) set to 60. For the second set, our script finds the mean squared velocity at each energy in bins of 0.005 meV, on up to eight randomly shifted k-meshes.", "BoltzTraP2 interpolated the bands from 597 k-points that symmetry leaves distinct, and misses further points near the edges by about 1 meV. The crystal's lattice planes lie up to 12.2 Å apart, so each k-point near a band edge was put on a line of 16 across the zone, at right angles to those planes. As a check, the sums were repeated with lines of half as many, and with a Fourier series that is smoother from one line to the next, each time with other random shifts. That changes the given tables of Seebeck coefficients and conductivities by 3% or less, with a coefficient's size taken as at least 86 μV/K and at most 500.", "The highest power factor is sought among the dopings of 10¹⁷ to 10²¹ per cm³ that give the coefficient the carriers' own sign, and leave the Fermi level within 0.5 eV of the gap. At 300, 600 and 900 K it is still rising at one of those limits. At 300 K its coefficient is under 100 μV/K in size, so the carriers' own conduction of heat would leave a poor thermoelectric.", "The remaining notes are on the crystal's structure and ground state.", "The crystal lies 7 meV per atom above another structure of this formula, a measured one (COD 1530871) in space group P4_32_12, whose strongest bonds, judged by their lengths, form a three-dimensional network."]}, "run_times": {"this_property": ["r²SCAN single point, 2 runs (24 atoms): 9 s (24 k-points) and 24 s (100 k-points) on 4 vCPUs (AMD EPYC).", "r²SCAN single point with band energies (24 atoms, 24 k-points, bands at 70 k-points): 13 s on 16 vCPUs (AMD EPYC).", "r²SCAN single point with band energies (24 atoms, 24 k-points, bands at 12 k-points): 12 s on 4 vCPUs (AMD EPYC).", "r²SCAN+SOC single point with band energies, 6 runs (24 atoms, 24 k-points): from 31 s (bands at 27 k-points) to 2.5 min (bands at 152 k-points) on 16 vCPUs, summing to 9.3 min.", "BoltzTraP2, band interpolation and Boltzmann transport, 3 runs (24 atoms, 12 bands): from 10 s (318 irreducible k-points) to 16 s (597 irreducible k-points) on 4 vCPUs (AMD EPYC), summing to 40 s.", "Together these used 2.6 vCPU-hours."]}}